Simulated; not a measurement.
{"formula": "NaNiIO6", "space_group": "P312", "property": "second-order optical susceptibility", "method": {"name": "r²SCAN perturbation theory to third order, for the electrons at low frequency with the ions held", "program": "The DFT code, with our own scripts for the figures over directions", "known_error": "In our tests on 17 crystals with gaps over 1.5 eV in r²SCAN, a main entry was typically 15% from the one measured with infrared light and at worst 3 times it, in NaNO₂, and small entries were far rougher."}, "notes": ["The response has local fields but no excitons, and keeps r²SCAN's own gap, which is about 1.8 eV on its k-mesh, though a mesh can miss the band edges.", "d is half of χ⁽²⁾, in Voigt's notation with x along a and z along c. Symmetry, and Kleinman's at low frequency, gives the entries that aren't listed, and all change sign in the inverted crystal.", "A powder's d is Kurtz and Perry's root mean square over orientations, which ignores phase matching. The largest d is a size, without its sign.", "Miller's ratio is the powder's d over the cube of the mean linear susceptibility.", "A direction in square brackets is a lattice vector's.", "The values leave out spin–orbit coupling.", "The remaining notes are on the crystal's structure and ground state.", "The gap in r²SCAN is typically 20 to 30% too narrow, by our tests."], "values": {"powder_d_pm_per_V": 10.1, "largest_d_with_pump_and_harmonic_polarised_alike_pm_per_V": 14.6, "light_polarised_for_that_d": "along [1 −1 0]", "d_pm_per_V": {"d22": 14.6}, "refractive_indices_for_light_polarised": {"across c": 2.431, "along c": 1.647}, "miller_ratio_pm_per_V": 0.178}, "structure": {"cell": {"a": 4.935, "c": 5.189}, "sites": [["Na", "1a", 0, 0, 0], ["Ni", "1d", "1/3", "2/3", 0.5], ["I", "1f", "2/3", "1/3", 0.5], ["O", "6l", 0.003, 0.3737, 0.7019]], "relaxed_in": "r²SCAN", "starting_structure": "a calculated one from the Materials Project"}, "ground_state": {"method": "r²SCAN", "program": "dft", "energy_above_hull_meV_per_atom": 0, "magnetic_order": "none"}, "run_times": {"this_property": ["r²SCAN DFPT Raman tensors and χ⁽²⁾ with their ground state (9 atoms, 5×5×5 k-mesh, further k-points of its own for the field's response): 21 s on 16 vCPUs (AMD EPYC)."]}}